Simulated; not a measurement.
{"formula": "CaMgGa", "space_group": "Pnma", "property": "optical response and colour of a metal", "method": {"name": "r²SCAN", "program": "dft", "known_error": "In our tests on 21 metals, its reflectance near 633 nm missed the measured one by 4 percentage points in the median, but by 19 to 28 in copper, TiN and AuAl₂, and in an earlier test by 38 in VN."}, "notes": ["The spectrum is that of independent particles, without local fields or spin–orbit coupling. The free electrons' damping isn't calculated, but taken as 0.1 eV. The transitions between bands are smeared by 0.1 eV, and their lifetimes, which would smooth peaks and dips, are left out.", "A reflectance is a flat surface's at normal incidence, and the colour is that of its mirror reflection in daylight. They and ε are means over polarisations. The film is free-standing and has that mean ε, and the sunlight is AM1.5G. The sphere is far smaller than the wavelength, and a value for a range is a mean over photon energy. The dip is the lowest clear local minimum from 390 to 750 nm, and its place is only rough.", "The lowest plasmon is taken as the first energy at which ε₁ rises through zero with an ε₂ under 2, or under 5 if that zero is sharp. The strongest peak of energy loss can lie far higher. Over 8 eV ε₁ often grazes zero, so the plasmon can be many eV wide, and another zero could have counted. Its energy hasn't been tested against measurement."], "structure": {"cell": {"a": 7.55, "b": 4.564, "c": 8.485}, "sites": [["Ca", "4c", 0.0163, 0.25, 0.1831], ["Mg", "4c", 0.1499, 0.25, 0.5615], ["Ga", "4c", 0.2774, 0.25, 0.8822]], "relaxed_in": "r²SCAN", "starting_structure": "a calculated one from the Alexandria database"}, "values": {"unscreened_plasma_energy_of_free_electrons_eV": 3.48, "least_unscreened_plasma_energy_over_polarisations_eV": 3.11, "polarisation_of_plasmon_and_onset": "along b", "lowest_plasmon_eV": 11.81, "interband_onset_eV": null, "reflectance_percent": {"450 nm": 58, "550 nm": 63, "633 nm": 67, "650 nm": 66}, "permittivity_at_633_nm": {"ε1": -13, "ε2": 25}, "dip_in_reflectance": {"wavelength_nm": 480, "reflectance_percent": 56}, "interband_ε2": {"0.5 eV": 55, "0.75 eV": 34, "1 eV": 25, "1.25 eV": 23, "1.5 eV": 23, "2 eV": 22, "3 eV": 9.4, "5 eV": 4.6}, "plasmonic_quality_−ε1/ε2_at_633_nm": 0.5, "colour_CIELAB": {"L*": 83, "a*": 2, "b*": 4, "C*": 5}, "sunlight_absorbed_by_an_opaque_piece_percent": 38, "daylight_through_a_10_nm_film_percent": 26, "width_of_hyperbolic_range_eV": 0.0, "absorption_of_a_small_sphere_in_water_um2_per_um3": {"400 to 700 nm": 18, "700 to 1350 nm": 5.6}, "mean_interband_ε2_from_800_to_2500_nm": 30}, "ground_state": {"method": "r²SCAN", "program": "dft", "energy_above_hull_meV_per_atom": 0, "magnetic_order": "none"}, "notes_on_the_results": {"notes": ["The free electrons' plasma energy is 3.48 eV (3.1 along a, 4.0 along b and 3.3 along c). The plasmon is given for light polarised along b, where the crystal conducts best. With the transitions between bands, the lowest plasmon lies at 11.81 eV, where that polarisation's ε₁ rises through zero and ε₂, with the free electrons' part, is 0.12.", "Up to 8 eV, the mean ε₂ of the transitions between bands has a local peak of 31 at 1.8 eV. For light polarised along b, the ε₂ of the transitions between bands is already over 1 at 0.3 eV, the lowest energy that is looked at, so no onset is given. A clear window, in which it stays under 1 just above the plasmon, is looked for only where the plasmon lies under 5 eV.", "At 633 nm, by axis, ε is −11 + 18i along a, −8.2 + 19i along b and −19 + 38i along c. Depending on the polarisation, it reflects 66% along a, 63% along b and 73% along c, a contrast of 10 points.", "The absorption of a small sphere of it in water has no strong, clear peak between 0.5 and 5 eV, but rises to 108 μm² per μm³ by 5 eV. The sphere's plasmon needs ε₁ near −3.5 and a small ε₂.", "From 1.01 eV to 1.82 eV, ε₁ is negative for one polarisation and positive for another. But to count as hyperbolic it has to be larger in size than ε₂ in both, and no such range is 0.05 eV wide. Within that stretch it comes nearest at 1.20 eV, where ε is −3.9 + 19i along a, −2.9 + 24i along b and 5.3 + 25i along c."]}, "run_times": {"this_property": ["r²SCAN single point with independent-particle optics (12 atoms, 224 k-points, 112-point k-mesh for the optics, 170 bands, k·p interpolation between the k-points): 2.3 min on 4 vCPUs (Intel Xeon)."]}}